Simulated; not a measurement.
{"formula": "LiSr2C3H", "space_group": "P4/mbm", "property": "spin–orbit splittings at the band edges", "method": {"name": "r²SCAN with spin–orbit coupling", "program": "dft", "known_error": "In our tests on 11 semiconductors with no atom heavier than tellurium, r²SCAN's split-off energies were typically 5% under the measured ones (in Carrier and Wei, arXiv:cond-mat/0403409), while its gaps are usually too narrow, and its spin splittings have had only one test against measurement (Sakano et al., arXiv:1205.3005)."}, "notes": ["The bands, and so the gap, were made self-consistent with spin–orbit coupling, with no atom moved.", "The crystal has an inversion, which with time reversal keeps every level twofold, so no band's spins are split.", "Coordinates of k are in the reciprocal axes of the conventional cell.", "The remaining notes are on the crystal's structure and ground state.", "The gap in r²SCAN is typically 20 to 30% too narrow, by our tests."], "structure": {"cell": {"a": 7.173, "c": 3.969}, "sites": [["Li", "2a", 0, 0, 0], ["Sr", "4h", 0.1816, 0.6816, 0.5], ["C", "2d", 0, 0.5, 0], ["C", "4g", 0.3693, 0.8693, 0], ["H", "2b", 0, 0, 0.5]], "relaxed_in": "r²SCAN", "starting_structure": "a guess, made by putting other elements into another crystal's structure, and relaxing or resizing it with learned potentials"}, "values": {"r²SCAN_gap_without_the_coupling_eV": 1.59, "r²SCAN_gap_with_the_coupling_eV": 1.59, "valence_top_at": "Z", "conduction_bottom_at": "near k = (0.08, 0.08, 0)", "valence_spin_splitting_meV": 0, "valence_spin_splitting_coefficient_α_eV_Å": 0, "conduction_spin_splitting_meV": 0, "conduction_spin_splitting_coefficient_α_eV_Å": 0}, "ground_state": {"method": "r²SCAN", "program": "dft", "energy_above_hull_meV_per_atom": 0, "magnetic_order": "none"}, "notes_on_the_results": {"notes": ["Without the coupling, neither edge is a threefold level that lies clear of the other bands, so no split-off energy is given."]}, "run_times": {"this_property": ["r²SCAN+SOC single point with band energies (14 atoms, 48 k-points, with a search for the band edges over many further k-points): 10 s on 16 vCPUs (Intel Xeon)."]}}